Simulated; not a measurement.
{"formula": "NaCd4P3", "space_group": "R-3m", "property": "Bader charges", "method": {"name": "r²SCAN, with Bader's analysis of the density", "program": "our DFT code", "known_error": "In our tests on over 100 crystals, our DFT code's and VASP's mean charges of an element differed by 0.01 e in the median, and by about 0.3 e at most, in perchlorates, where our DFT code's match a calculation with all the electrons."}, "notes": ["Sites are numbered by element in the order of the structure's list, and are given only where an element's atoms differ by 0.05 e or more.", "A Bader charge is not an oxidation state: in a salt it's usually smaller, and in an alloy it also counts how the atoms share the space.", "Our own script averages the atoms' charges, and gives any maximum of the density on a bond between two like atoms of a non-metal or metalloid to those atoms."], "caution": "The crystal's structure or ground state is in some doubt; see the notes after the results.", "structure": {"cell": {"a": 4.346, "c": 33.447}, "sites": [["Na", "3a", 0, 0, 0], ["Cd", "6c", 0, 0, 0.2005], ["Cd", "6c", 0, 0, 0.4018], ["P", "3b", 0, 0, 0.5], ["P", "6c", 0, 0, 0.278]], "relaxed_in": "r²SCAN", "starting_structure": "a calculated one from the Open Quantum Materials Database"}, "values": {"mean_charges_e": {"Na": 0.86, "Cd": 0.59, "P": -1.07}, "charges_of_unlike_sites_e": {"Cd1": 0.63, "Cd2": 0.55}, "mean_basin_volumes_Å3": {"Na": 9.7, "Cd": 21.4, "P": 28.9}}, "ground_state": {"method": "r²SCAN", "program": "our DFT code", "energy_above_hull_meV_per_atom": 0, "magnetic_order": "none"}, "notes_on_the_results": {"notes": ["The remaining notes are on the crystal's structure and ground state.", "In r²SCAN, a gap as narrow as this crystal's is often half the real one, or less."]}, "run_times": {"this_property": ["Our DFT code, r²SCAN single point with Bader charges (8 atoms, 338 k-points): 18 s on 4 vCPUs (AMD EPYC)."]}}